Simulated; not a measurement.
{"formula": "La2O3", "space_group": "R-3c", "property": "phonon spectrum", "method": {"name": "harmonic phonons by finite displacements in r²SCAN", "program": "The DFT code for the forces and phonopy 4.13 for the interpolation, with our own scripts for the force constants and sums", "known_error": "In our tests of r²SCAN on insulators without moments, the highest optical frequency at Γ, without any longitudinal shift, was typically 1.3% from the measured one (91 crystals) and the entropy at 298 K 1.2% (62), with nine in ten within about 6 and 4%, but one soft polar mode was 30% too low."}, "notes": ["The force constants are from frozen waves at 8 distinct wavevectors, on a superlattice that is at least 17 Å across.", "The LO–TO splitting is from Born charges and ε∞ found by perturbation theory with r²SCAN.", "The optical frequencies at Γ are without the shift of the longitudinal modes.", "The sums over the modes are given whether or not the crystal survives to each temperature, and leave out anharmonicity and thermal expansion.", "An instability between the calculated wavevectors could be missed, as could a weak one to a uniform strain.", "The Debye temperature is that of a Debye spectrum with the same mean frequency, and can lie far from the usual one, which rests on the sound waves.", "The dispersion's lines are in the reciprocal axes of the conventional cell, and run from Γ up to the wave that doubles the primitive cell. A point with * is interpolated, which is least sure for the lowest branches, and can make a real mode imaginary. At ζ = 0 the longitudinal modes have their shift for that direction.", "Wavevectors q are in the reciprocal axes of the conventional cell.", "The remaining notes are on the crystal's structure and ground state.", "The gap in r²SCAN is typically 20 to 30% too narrow, by our tests."], "values": {"has_imaginary_modes": false, "highest_frequency_cm-1": 546, "optical_frequencies_at_gamma_cm-1": [111, 136, 136, 147, 147, 149, 177, 177, 187, 214, 223, 223, 225, 225, 262, 289, 289, 302, 302, 329, 345, 345, 349, 350, 350, 499, 514], "highest_longitudinal_frequency_at_gamma_cm-1": 546, "frequencies_at_zone_boundary_cm-1": {"q = (0, 1/2, 1)": [58, 69, 81, 85, 103, 113, 120, 127, 134, 163, 184, 187, 190, 210, 229, 239, 257, 260, 286, 287, 292, 304, 325, 336, 340, 345, 459, 483, 514, 516], "q = (1/2, 0, 1/2)": [62, 62, 79, 79, 97, 97, 151, 151, 170, 170, 176, 176, 190, 190, 224, 224, 263, 263, 286, 286, 311, 311, 314, 314, 348, 348, 473, 473, 524, 524], "q = (0, 0, 3/2)": [70, 70, 79, 79, 79, 79, 151, 151, 174, 174, 174, 174, 227, 227, 227, 227, 245, 245, 301, 301, 301, 301, 342, 342, 342, 342, 465, 465, 509, 509]}, "dispersion_cm-1": {"(ζ, 0, 0)": {"ζ = 0": [0, 0, 0, 111, 136, 136, 147, 147, 149, 177, 177, 187, 214, 223, 223, 225, 262, 271, 289, 302, 302, 329, 344, 345, 349, 350, 350, 499, 514, 546], "ζ = 3/4": [52, 58, 79, 86, 92, 112, 133, 150, 157, 162, 180, 186, 201, 210, 224, 247, 253, 259, 286, 290, 304, 314, 329, 334, 341, 343, 455, 481, 511, 517], "ζ = 3/2": [58, 69, 81, 85, 103, 113, 120, 127, 134, 163, 184, 187, 190, 210, 229, 239, 257, 260, 286, 287, 292, 304, 325, 336, 340, 345, 459, 483, 514, 516]}, "(ζ, ζ, 0)": {"ζ = 0": [0, 0, 0, 111, 136, 136, 147, 147, 149, 177, 177, 187, 214, 223, 223, 225, 262, 271, 289, 302, 302, 329, 344, 345, 349, 350, 350, 499, 514, 546], "ζ = 1/3*": [60, 67, 77, 78, 96, 103, 121, 134, 166, 167, 180, 184, 192, 205, 222, 244, 265, 266, 278, 296, 299, 301, 313, 316, 340, 346, 470, 485, 509, 528], "ζ = 1/2": [58, 69, 81, 85, 103, 113, 120, 127, 134, 163, 184, 187, 190, 210, 229, 239, 257, 260, 286, 287, 292, 304, 325, 336, 340, 345, 459, 483, 514, 516]}, "(0, 0, ζ)": {"ζ = 0": [0, 0, 0, 111, 136, 136, 147, 147, 149, 177, 177, 187, 223, 223, 225, 225, 262, 289, 289, 302, 302, 329, 333, 345, 345, 350, 350, 499, 509, 514], "ζ = 3/4*": [39, 39, 59, 96, 111, 111, 142, 165, 165, 170, 177, 177, 224, 224, 233, 233, 259, 264, 282, 282, 308, 308, 342, 342, 347, 347, 410, 489, 505, 516], "ζ = 3/2": [70, 70, 79, 79, 79, 79, 151, 151, 174, 174, 174, 174, 227, 227, 227, 227, 245, 245, 301, 301, 301, 301, 342, 342, 342, 342, 465, 465, 509, 509]}}, "density_of_states": {"bin_width_cm-1": 40, "percent_of_modes": [1, 9, 10, 9, 14, 8, 9, 15, 12, 0, 1, 3, 7, 2]}, "mean_frequency_cm-1": 244, "mean_frequency_by_element_cm-1": {"La": 136, "O": 317}, "debye_temperature_of_the_mean_frequency_K": 469, "widest_gap_cm-1": 0, "zero_point_energy_meV_per_atom": 45.5, "vibrational_free_energy_meV_per_atom": {"50 K": 45, "100 K": 42, "200 K": 29, "298 K": 5, "600 K": -106, "1000 K": -312}, "vibrational_entropy_J_per_K_mol_atoms": {"50 K": 2.4, "100 K": 7.8, "200 K": 18.5, "298 K": 26.7, "600 K": 42.9, "1000 K": 55.3}, "isochoric_heat_capacity_J_per_K_mol_atoms": {"50 K": 4.7, "100 K": 11.5, "200 K": 19.0, "298 K": 21.8, "600 K": 24.1, "1000 K": 24.6}, "isochoric_specific_heat_at_298_K_J_per_g_K": 0.334, "mean_on_site_force_constant_N_per_m": {"La": 191, "O": 106}, "rms_displacement_along_one_axis_at_298_K_Å": {"La": 0.078, "O": 0.099}, "rms_displacement_along_one_axis_at_0_K_Å": {"La": 0.034, "O": 0.063}, "rms_displacement_by_axis_at_298_K_Å": {"La": {"c": 0.084, "perpendicular to c": 0.075}, "O": {"c": 0.107, "perpendicular to c": 0.095}}}, "measured": ["Measured on La2O3 (P-3m1): Debye temperature 433 K.", "Measured on La2O3 (P-3m1): heat capacity 108.78 J/(mol K) (298 K).", "Measured on La2O3 (P-3m1): heat capacity 108.8 J/(mol K) (298.15 K, evaluated compilation).", "Measured on La2O3 (P-3m1): heat capacity 108.77 J/(mol K).", "Measured on La2O3 (P-3m1): highest zone-centre phonon 408 cm⁻¹ (single crystal, Raman spectroscopy).", "Measured on La2O3 (P-3m1): standard entropy 30.6 cal/(mol K) (298 K).", "Measured on La2O3 (hexagonal, P-3m1): standard entropy 127.3 J/(mol K) (298.15 K).", "Measured on La2O3 (phase not stated): standard entropy 30.43 cal/(mol K) (298.15 K, measured from 5 K, estimated entropy below, cryogenic calorimetry)."], "structure": {"cell": {"a": 6.251, "c": 15.628}, "sites": [["La", "12c", 0, 0, 0.1374], ["O", "18e", 0.2856, 0, 0.25]], "relaxed_in": "r²SCAN", "starting_structure": "a calculated one from the Alexandria database"}, "ground_state": {"method": "r²SCAN", "program": "dft", "energy_above_hull_meV_per_atom": 51, "magnetic_order": "none"}, "notes_on_the_results": {"notes": ["The zone's boundary is listed only where a wave doubles the cell. The softest mode there has 87% of its kinetic energy on La and 13% on O.", "The spectrum has no gap wider than 6 cm⁻¹.", "The remaining notes are on the crystal's structure and ground state.", "The crystal lies 51 meV per atom above another structure of this formula, one from the Materials Project in space group P-3m1."]}, "run_times": {"this_property": ["r²SCAN single point, 26 runs: from 10 s (10 atoms, 4×4×4 k-mesh) to 39 s (20 atoms, 32 k-points) on 4 vCPUs (AMD EPYC), summing to 13 min.", "r²SCAN single point, 32 runs (40 atoms, 16 k-points): 17 to 25 s each on 16 vCPUs (AMD EPYC), summing to 10 min.", "r²SCAN DFPT permittivity and Born charges with their ground state (10 atoms, 4×4×4 k-mesh, further k-points of its own for the field's response): 9 s on 16 vCPUs (AMD EPYC).", "phonopy, phonon spectrum and thermal properties from given force constants (10 atoms): 2 s on 4 vCPUs (AMD EPYC).", "phonopy, phonon density of states from given force constants (10 atoms): 2 s on 4 vCPUs (AMD EPYC).", "phonopy, phonon dispersion from given force constants (10 atoms): 2 s on 4 vCPUs (AMD EPYC).", "Together these used 3.7 vCPU-hours."]}}